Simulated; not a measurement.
{"formula": "Au7InAl2", "space_group": "I4/mmm", "property": "relaxed structure and formation energy", "method": {"name": "r²SCAN", "program": "dft", "known_error": "On alloys and other crystals with few anions or none in our tests, it missed measured formation enthalpies by 0.05 eV per atom and volumes by 1.5% on average. Its competing phases and elements may have used any of our builds. Put on one zero, their energies agreed within 0.13 meV per atom in nine of ten, but about one magnetic run in fifty ended in another state."}, "notes": ["A learned potential took the relaxation's first steps, and DFT finished it. No distortion of lower symmetry was looked for, except any that an order of spins or orbitals brings, so the crystal may be unstable against one.", "The values with spin–orbit coupling rest on a further run, with no atom moved. All the others leave it out.", "The hull is built from a list of measured and predicted phases of these elements, in the same method. Most of those were relaxed by a learned potential and then loosely by DFT, which in a few left the potential's cell as it was.", "In our tests the cohesive energies of 22 transition metals missed by 0.4 eV per atom on average, and a compound carries its elements' errors in proportion.", "The states at the Fermi level are averaged over about 0.1 eV.", "A label such as Au1 counts that element's sites, in the structure's order.", "The formation energy is relative to fcc Au, tetragonal In and fcc Al.", "Our list of phases has no other structure of this formula, so none was compared."], "structure": {"cell": {"a": 4.341, "c": 19.502}, "sites": [["Au", "2a", 0, 0, 0], ["Au", "4d", 0, 0.5, 0.25], ["Au", "8g", 0, 0.5, 0.1018], ["In", "2b", 0, 0, 0.5], ["Al", "4e", 0, 0, 0.1744]], "relaxed_in": "r²SCAN", "before_relaxation": {"source": "a calculated one from the Alexandria database", "space_group": "I4/mmm", "cell": {"a": 4.391, "c": 19.674}, "sites": [["Au", "2a", 0, 0, 0], ["Au", "4d", 0, 0.5, 0.25], ["Au", "8g", 0, 0.5, 0.102], ["In", "2b", 0, 0, 0.5], ["Al", "4e", 0, 0, 0.1749]]}}, "values": {"formation_energy_eV_per_atom": -0.249, "energy_above_hull_meV_per_atom": 11, "cohesive_energy_eV_per_atom": 3.6, "band_gap_eV": 0.0, "states_at_fermi_level_per_eV_per_atom": 0.25, "unenhanced_sommerfeld_coefficient_mJ_per_K2_per_mol_of_atoms": 0.58, "density_g_per_cm3": 13.98, "volume_Å3_per_atom": 18.38, "magnetic_order": "none", "formation_energy_with_spin_orbit_eV_per_atom": -0.256, "band_gap_with_spin_orbit_eV": 0.0, "states_at_fermi_level_with_spin_orbit_per_eV_per_atom": 0.25, "dimensions_of_bonding": 3, "is_polar": false, "nearest_neighbours_Å": {"Au–Al": 2.59, "Au–Au": 2.89, "Au–In": 2.94}, "neighbours": {"Au1": "8 Au at 2.94 Å and 4 In at 3.07 Å", "Au2": "4 Al at 2.62 Å and 6 Au (2 at 2.89 and 4 at 3.07 Å)", "Au3": "2 Al at 2.59 Å (114° apart), 7 Au (1 at 2.89, 2 at 2.94 and 4 at 3.07 Å) and 2 In at 2.94 Å", "In": "12 Au (8 at 2.94 and 4 at 3.07 Å) [cuboctahedron]", "Al": "8 Au (4 at 2.59 and 4 at 2.62 Å) [cube]"}, "lowest_mixture_of_other_formulas": [{"formula": "Au8Al3", "space_group": "R-3c", "share_of_atoms": 0.55, "formation_energy_eV_per_atom": -0.274, "structure_is_from": "the Materials Project"}, {"formula": "Au4Al", "space_group": "P2_13", "share_of_atoms": 0.25, "formation_energy_eV_per_atom": -0.212, "structure_is_from": "the Materials Project"}, {"formula": "AuIn", "space_group": "Cmcm", "share_of_atoms": 0.2, "formation_energy_eV_per_atom": -0.28, "structure_is_from": "our own calculations"}], "energy_above_that_mixture_meV_per_atom": 11}, "notes_on_the_results": {"notes": ["The relaxed crystal is itself among the listed phases, one from Alexandria.", "No lower state came from starting with parallel spins."]}, "run_times": {"relaxation_and_ground_state": ["The learned potential PET-MAD, first guess at the structure, which DFT may not use (10 atoms): 13 s on 4 vCPUs (AMD EPYC).", "r²SCAN single point, 5 runs (10 atoms): from 10 s (64 k-points, spin-polarised) to 21 s (512 k-points) on 4 vCPUs (AMD EPYC), summing to 75 s.", "r²SCAN relaxation (10 atoms, 243 k-points, 7 steps): 9 s on 16 vCPUs (AMD EPYC).", "r²SCAN single point with band energies (10 atoms, 243 k-points, bands at 127 k-points): 12 s on 16 vCPUs (AMD EPYC).", "r²SCAN single point with density of states (10 atoms, 147 k-points, 1,176-point k-mesh for the density of states): 23 s on 4 vCPUs (AMD EPYC).", "r²SCAN+SOC single point with density of states (10 atoms, 147 k-points, 1,176-point k-mesh for the density of states): 19 s on 16 vCPUs (AMD EPYC).", "Together these used 18 vCPU-minutes."]}}